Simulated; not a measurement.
{"formula": "C12H14N2O6P2Zn", "space_group": "P-1", "property": "electric field gradients and quadrupole couplings", "method": {"name": "r²SCAN+rVV10", "program": "dft", "known_error": "In our tests on 74 crystals, 83 quadrupole couplings of various elements lay typically 10% from the measured ones, and within 25% four times in five, though small ones can be far off."}, "notes": ["The gradients are for atoms at rest. Vzz is the tensor's principal value of largest size. A coupling is the size of eQVzz/h, for the isotope's tabulated quadrupole moment Q (Stone, IAEA, INDC(NDS)-0833, 2021). A site's number counts its element's sites in the structure's order.", "Our tests had no ²H, and no ¹⁴N in a molecule. Where water or a CH₃, NH₃ or NH₄ group turns, a measured coupling is an average, and can be far smaller.", "The remaining notes are on the crystal's structure and ground state.", "The gap in r²SCAN+rVV10 is typically 20 to 30% too narrow, by our tests."], "caution": "Some of these results are doubtful; see the notes after them.", "values": {"sites": {"N1": {"Vzz_1e21_V_per_m2": -7.02, "asymmetry": 0.1, "Vzz_axis": "at 58° to its shortest bond (to C)", "isotope": "14N", "quadrupole_coupling_size_MHz": 3.47, "highest_NQR_line_MHz": 2.69}, "N2": {"Vzz_1e21_V_per_m2": -7.58, "asymmetry": 0.14, "Vzz_axis": "at 59° to its shortest bond (to C)", "isotope": "14N", "quadrupole_coupling_size_MHz": 3.74, "highest_NQR_line_MHz": 2.94}, "H1": {"Vzz_1e21_V_per_m2": 2.57, "asymmetry": 0.11, "isotope": "2H", "quadrupole_coupling_size_MHz": 0.178, "highest_NQR_line_MHz": 0.138}, "H2": {"Vzz_1e21_V_per_m2": 2.8, "asymmetry": 0.07, "isotope": "2H", "quadrupole_coupling_size_MHz": 0.194, "highest_NQR_line_MHz": 0.148}, "H3": {"Vzz_1e21_V_per_m2": 2.91, "asymmetry": 0.06, "isotope": "2H", "quadrupole_coupling_size_MHz": 0.201, "highest_NQR_line_MHz": 0.154}, "H4": {"Vzz_1e21_V_per_m2": 2.65, "asymmetry": 0.09, "isotope": "2H", "quadrupole_coupling_size_MHz": 0.183, "highest_NQR_line_MHz": 0.141}, "H5": {"Vzz_1e21_V_per_m2": 2.76, "asymmetry": 0.03, "isotope": "2H", "quadrupole_coupling_size_MHz": 0.191, "highest_NQR_line_MHz": 0.145}, "H6": {"Vzz_1e21_V_per_m2": 2.78, "asymmetry": 0.06, "isotope": "2H", "quadrupole_coupling_size_MHz": 0.192, "highest_NQR_line_MHz": 0.147}, "H7": {"Vzz_1e21_V_per_m2": 2.64, "asymmetry": 0.03, "isotope": "2H", "quadrupole_coupling_size_MHz": 0.183, "highest_NQR_line_MHz": 0.138}, "H8": {"Vzz_1e21_V_per_m2": 2.75, "asymmetry": 0.06, "isotope": "2H", "quadrupole_coupling_size_MHz": 0.19, "highest_NQR_line_MHz": 0.145}, "H9": {"Vzz_1e21_V_per_m2": 2.83, "asymmetry": 0.03, "isotope": "2H", "quadrupole_coupling_size_MHz": 0.196, "highest_NQR_line_MHz": 0.149}, "H10": {"Vzz_1e21_V_per_m2": 2.81, "asymmetry": 0.06, "isotope": "2H", "quadrupole_coupling_size_MHz": 0.194, "highest_NQR_line_MHz": 0.149}, "H11": {"Vzz_1e21_V_per_m2": 2.84, "asymmetry": 0.07, "isotope": "2H", "quadrupole_coupling_size_MHz": 0.196, "highest_NQR_line_MHz": 0.151}, "H12": {"Vzz_1e21_V_per_m2": 2.74, "asymmetry": 0.02, "isotope": "2H", "quadrupole_coupling_size_MHz": 0.189, "highest_NQR_line_MHz": 0.143}, "H13": {"Vzz_1e21_V_per_m2": 2.89, "asymmetry": 0.06, "isotope": "2H", "quadrupole_coupling_size_MHz": 0.2, "highest_NQR_line_MHz": 0.153}, "H14": {"Vzz_1e21_V_per_m2": 2.74, "asymmetry": 0.03, "isotope": "2H", "quadrupole_coupling_size_MHz": 0.189, "highest_NQR_line_MHz": 0.144}, "Zn": {"Vzz_1e21_V_per_m2": -2.37, "asymmetry": 0.99, "isotope": "67Zn", "quadrupole_coupling_size_MHz": 6.98, "highest_NQR_line_MHz": 1.85}, "C1": {"Vzz_1e21_V_per_m2": 3.03, "asymmetry": 0.16}, "C2": {"Vzz_1e21_V_per_m2": 2.51, "asymmetry": 0.78}, "C3": {"Vzz_1e21_V_per_m2": 0.92, "asymmetry": 0.5}, "C4": {"Vzz_1e21_V_per_m2": 3.31, "asymmetry": 0.81}, "C5": {"Vzz_1e21_V_per_m2": 4.19, "asymmetry": 0.07}, "C6": {"Vzz_1e21_V_per_m2": 3.11, "asymmetry": 0.04}, "C7": {"Vzz_1e21_V_per_m2": 3.16, "asymmetry": 0.04}, "C8": {"Vzz_1e21_V_per_m2": 2.36, "asymmetry": 0.74}, "C9": {"Vzz_1e21_V_per_m2": 3.92, "asymmetry": 0.06}, "C10": {"Vzz_1e21_V_per_m2": 3.3, "asymmetry": 0.74}, "C11": {"Vzz_1e21_V_per_m2": 2.91, "asymmetry": 0.15}, "C12": {"Vzz_1e21_V_per_m2": 0.89, "asymmetry": 0.41}, "P1": {"Vzz_1e21_V_per_m2": 4.34, "asymmetry": 0.37}, "P2": {"Vzz_1e21_V_per_m2": 4.14, "asymmetry": 0.32}, "O1": {"Vzz_1e21_V_per_m2": 11.2, "asymmetry": 0.78, "isotope": "17O", "quadrupole_coupling_size_MHz": 6.95, "highest_NQR_line_MHz": 1.91}, "O2": {"Vzz_1e21_V_per_m2": 9.44, "asymmetry": 0.09, "isotope": "17O", "quadrupole_coupling_size_MHz": 5.85, "highest_NQR_line_MHz": 1.75}, "O3": {"Vzz_1e21_V_per_m2": 7.41, "asymmetry": 0.47, "isotope": "17O", "quadrupole_coupling_size_MHz": 4.59, "highest_NQR_line_MHz": 1.32}, "O4": {"Vzz_1e21_V_per_m2": 9.55, "asymmetry": 0.11, "isotope": "17O", "quadrupole_coupling_size_MHz": 5.91, "highest_NQR_line_MHz": 1.77}, "O5": {"Vzz_1e21_V_per_m2": 11.6, "asymmetry": 0.63, "isotope": "17O", "quadrupole_coupling_size_MHz": 7.16, "highest_NQR_line_MHz": 2.02}, "O6": {"Vzz_1e21_V_per_m2": 8.86, "asymmetry": 0.3, "isotope": "17O", "quadrupole_coupling_size_MHz": 5.48, "highest_NQR_line_MHz": 1.62}}}, "structure": {"cell": {"a": 5.486, "b": 10.639, "c": 12.299, "alpha": 97.1, "beta": 90.41, "gamma": 103.28}, "sites": [["N", "2i", 0.0223, 0.016, 0.328], ["N", "2i", 0.4047, 0.076, 0.202], ["H", "2i", -0.0185, 0.395, 0.9324], ["H", "2i", 0.0845, 0.7078, 0.2674], ["H", "2i", 0.0974, 0.9264, 0.9523], ["H", "2i", 0.1038, 0.5323, 0.761], ["H", "2i", 0.1594, 0.5962, 0.4298], ["H", "2i", 0.2399, 0.9199, 0.5775], ["H", "2i", 0.2536, 0.4642, 0.4761], ["H", "2i", 0.2302, 0.166, 0.9338], ["H", "2i", 0.2755, 0.3313, 0.6111], ["H", "2i", 0.3483, 0.7794, 0.8638], ["H", "2i", 0.3985, 0.7568, 0.1744], ["H", "2i", 0.3892, 0.4998, 0.8841], ["H", "2i", 0.4427, 0.1437, 0.5294], ["H", "2i", 0.4289, 0.6303, 0.9901], ["Zn", "2i", 0.1992, 0.2034, 0.2892], ["C", "2i", 0.0111, 0.7885, 0.3045], ["C", "2i", 0.1157, 0.9154, 0.2842], ["C", "2i", 0.1378, 0.5345, 0.4958], ["C", "2i", 0.1747, 0.0059, 0.6083], ["C", "2i", 0.1918, 0.2335, 0.6279], ["C", "2i", 0.2591, 0.9661, 0.907], ["C", "2i", 0.2869, 0.1291, 0.5836], ["C", "2i", 0.3325, 0.9494, 0.214], ["C", "2i", 0.3337, 0.0976, 0.8962], ["C", "2i", 0.3971, 0.8827, 0.8569], ["C", "2i", 0.4589, 0.8589, 0.1647], ["C", "2i", 0.4968, 0.4532, 0.0425], ["P", "2i", 0.187, 0.3921, 0.0877], ["P", "2i", 0.2565, 0.6387, 0.6203], ["O", "2i", 0.0201, 0.3306, 0.9793], ["O", "2i", 0.0893, 0.7317, 0.6462], ["O", "2i", 0.0926, 0.5062, 0.1452], ["O", "2i", 0.1857, 0.2808, 0.1516], ["O", "2i", 0.2494, 0.5452, 0.7114], ["O", "2i", 0.47, 0.299, 0.3948]], "relaxed_in": "r²SCAN+rVV10", "starting_structure": "a measured one from the Crystallography Open Database"}, "ground_state": {"method": "r²SCAN+rVV10", "program": "dft", "energy_above_hull_meV_per_atom": 140, "magnetic_order": "none"}, "notes_on_the_results": {"notes": ["By Löwdin's projections, N1's p orbital along the axis of Vzz holds 1.59 electrons, and the two across it 1.20 each on average; N2's p orbital along the axis of Vzz holds 1.59 electrons, and the two across it 1.19 each on average. These counts move charge from anions to cations, so they compare only between sites with like neighbours, and to about 0.03 electron. In our tests such counts followed large changes of a gradient, but not always those of about 10%.", "Where the asymmetry is near 1, Vzz's sign and axis say little."]}, "run_times": {"this_property": ["r²SCAN+rVV10 single point with electric field gradients (74 atoms, 60 k-points): 39 s on 16 vCPUs (AMD EPYC).", "r²SCAN+rVV10 single point (74 atoms, 60 k-points): 58 s on 16 vCPUs (AMD EPYC).", "Together these used 26 vCPU-minutes."]}}